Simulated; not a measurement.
{"material": "SrSn₀.₅Ti₀.₅O₃/YGaO₃ on SrTiO₃(001)", "family": "junctions of perovskite oxides", "design": {"substrate": "SrTiO3", "face": "001", "first": "SrSn0.5Ti0.5O3", "second": "YGaO3"}, "junction": "SrSn₀.₅Ti₀.₅O₃/YGaO₃ on SrTiO₃(001)", "structure": "perovskite", "substrate": "SrTiO₃", "face": "(001)", "method": {"program": "dft", "version": "0.2.0 for most permittivities and relaxations of superlattices", "settings": "PAW at 520 eV. Each layer is relaxed in r²SCAN as a strained bulk crystal. Its band edges are those of a dielectric-dependent hybrid, which is PBE0 with its share of exact exchange set once to the inverse of the layer's electronic permittivity in r²SCAN. r²SCAN adds the shifts from a finer k-mesh and from spin–orbit coupling. The potentials at the atoms of an r²SCAN superlattice line up the two layers, whose middles are held while the interfaces relax, and the barriers are the mean of its two interfaces'."}, "check_against_measurements": {"summary": "The barrier for holes was compared with five measured junctions (Schafranek et al., 2011; Treske et al., 2015; Baniecki et al., 2017; Kim et al., 2019; Hoffmann et al., 2026), which are too few for a verdict. Two of the five are photoemission values that their authors think 0.3 and 0.4 eV too small, and two more junctions were left out since laboratories disagree. Its mean error was 0.58 eV in a value, more than the measured values' mean size of 0.34 eV, and 0.43 eV in a change between two junctions, which beats predicting no change (0.73 eV) only through one of the five. Two barriers calculated as 1.1 eV were measured as 0.16 and 0.30 eV, and one calculated as −0.54 eV as 0.15 eV. HSE06, which hadn't been chosen beforehand, did better on the same five, with 0.37 eV in a value and 0.16 eV in a change. The barrier for electrons did worse than predicting no change, with a mean error of 1.2 eV on six junctions, whose values were derived from valence offsets and gaps, or from tunnelling fits that their authors call underestimates (Kim et al., 2017 and 2019; Cho et al., 2021). Alloys and the gaps are unchecked.", "properties": {"barrier for holes": {"bar": "missed, with too few cases, an error in a change of 0.43 eV, against a bar of 0.35 and 0.73 for predicting no change, and an error in a value of 0.58 eV, against a bar of 0.17", "least_change_taken_as_resolved": "0.75 eV"}}, "failed": {"barrier for electrons": "an error in a change of 0.83 eV, against a bar of 0.13 and 0.27 for predicting no change"}}, "warnings": "An alloy is one small ordered cell, the interfaces are undoped, and the atoms don't vibrate. Whether a layer could be grown, or would relax its strain, separate or take another structure, is untested. Each bulk layer keeps a centre of inversion, so a ferroelectric is calculated unpolarised. The superlattice's free planes can polarise. In five junctions with a titanate, barring their moves in the plane changed the r²SCAN line-up by up to 0.05 eV. Relaxed in the DFT code's r²SCAN, eleven alloys' lattice constants lay from 0.1% below to 0.8% above the interpolated ones, so an alloy's strains can be out by that much. Two B cations in equal amounts are in rock-salt order, whose gap may be far from a random alloy's. The layers share an AO plane at one interface and a BO₂ plane at the other, and the barriers are the mean of the two. Those planes leave no charge even where the cations' valences differ, so any electron gas is left out.", "definitions": "The barrier for electrons is the second layer's conduction edge less the first's, and that for holes is the first's valence edge less the second's. Of the four methods, the last is the result, and the only one that the check against measurements speaks of. The substrate only sets the lattice in the plane. Strain is positive under tension, against a lattice that in an alloy is interpolated linearly between calculated ones.", "barriers_from_the_first_layer_into_the_second_eV": {"r²SCAN": {"electrons": 1.01, "holes": -0.319}, "HSE06": {"electrons": 0.869, "holes": -0.311}, "dielectric-dependent hybrid": {"electrons": 0.895, "holes": -0.229}, "that hybrid with spin–orbit coupling": {"electrons": 0.896, "holes": -0.229}}, "calculated_alignment": "staggered (type II)", "layers": [{"material": "SrSn₀.₅Ti₀.₅O₃", "is_an_ordered_model_of_an_alloy": true, "strains_along_the_cell_vectors_in_the_plane_percent": [-1.76, -1.76], "principal_strains_in_the_plane_percent": [-1.76, -1.76], "strain_along_the_growth_percent": 1.92, "mean_bonds_A": {"Sn–O": 2.041, "Ti–O": 1.953}, "mean_B_O_B_angles_degrees": {"in the plane": 160.3, "across the plane": 180.0}, "electronic_permittivity_r2scan": 4.53, "share_of_exact_exchange": 0.221, "orbitals_of_the_edges_r2scan": {"valence": {"O 2p": 0.997}, "conduction": {"O 2s": 0.096, "O 2p": 0.072, "Sn 5s": 0.183, "Ti 3d": 0.643}}, "gap_eV": {"r²SCAN": 3.704, "HSE06": 4.837, "dielectric-dependent hybrid": 5.309, "that hybrid with spin–orbit coupling": 5.305}, "structure_before_relaxing_A": {"symbols": ["O", "O", "O", "O", "O", "O", "O", "O", "O", "O", "O", "O", "Sn", "Ti", "Ti", "Sn", "Sr", "Sr", "Sr", "Sr"], "cell": [[5.524, 0.0, 0.0], [0.0, 5.524, 0.0], [0.0, 0.0, 8.038215]], "positions": [[1.2429, 1.5191, -0.200933], [4.0049, 1.2429, 0.200933], [1.5191, 4.2811, -0.200933], [4.2811, 4.0049, 0.200933], [0.27623, 0.0, 2.009554], [2.48577, 2.762, 2.009554], [1.5191, 1.2429, 4.220041], [4.2811, 1.5191, 3.818174], [1.2429, 4.0049, 4.220041], [4.0049, 4.2811, 3.818174], [-0.27623, 0.0, 6.028661], [3.03823, 2.762, 6.028661], [0.0, 0.0, 0.0], [2.762, 2.762, 0.0], [0.0, 0.0, 4.019108], [2.762, 2.762, 4.019108], [2.762, 0.0, 2.009554], [0.0, 2.762, 2.009554], [2.762, 0.0, 6.028661], [0.0, 2.762, 6.028661]]}, "structure_after_relaxing_A": {"symbols": ["O", "O", "O", "O", "O", "O", "O", "O", "O", "O", "O", "O", "Sn", "Ti", "Ti", "Sn", "Sr", "Sr", "Sr", "Sr"], "cell": [[5.524, 0.0, 0.0], [0.0, 5.524, 0.0], [-0.000105, 3.9e-05, 8.105382]], "positions": [[1.173847, 1.653649, 8.105172], [3.870266, 1.173962, 1.5e-05], [1.653629, 4.350077, 8.105368], [4.350047, 3.87039, 0.00021], [0.000401, 0.000408, 2.068206], [2.761546, 2.761611, 1.984485], [1.587995, 1.10841, 4.052901], [4.415682, 1.588057, 4.052676], [1.108213, 3.935982, 4.052706], [3.9359, 4.415629, 4.052481], [5.523494, -0.000369, 6.037176], [2.762349, 2.762428, 6.120897], [-0.0, -0.0, -0.0], [2.762, 2.762, 0.0], [-5.3e-05, 2e-05, 4.052691], [2.761947, 2.76202, 4.052691], [2.761871, 6.5e-05, 2.026402], [7.7e-05, 2.761955, 2.026289], [2.762024, -2.6e-05, 6.07898], [-0.000182, 2.762084, 6.079093]]}}, {"material": "YGaO₃", "is_an_ordered_model_of_an_alloy": false, "strains_along_the_cell_vectors_in_the_plane_percent": [2.79, 2.79], "principal_strains_in_the_plane_percent": [2.79, 2.79], "strain_along_the_growth_percent": -2.71, "mean_bonds_A": {"Ga–O": 2.007}, "mean_B_O_B_angles_degrees": {"in the plane": 147.4, "across the plane": 142.8}, "electronic_permittivity_r2scan": 4.25, "share_of_exact_exchange": 0.235, "orbitals_of_the_edges_r2scan": {"valence": {"O 2p": 0.991}, "conduction": {"O 2s": 0.285, "O 2p": 0.134, "Ga 4s": 0.408, "Y 4s": 0.01, "Y 5s": 0.159}}, "gap_eV": {"r²SCAN": 4.395, "HSE06": 5.394, "dielectric-dependent hybrid": 5.975, "that hybrid with spin–orbit coupling": 5.972}, "structure_before_relaxing_A": {"symbols": ["O", "O", "O", "O", "O", "O", "O", "O", "O", "O", "O", "O", "Ga", "Ga", "Ga", "Ga", "Y", "Y", "Y", "Y"], "cell": [[5.524, 0.0, 0.0], [0.0, 5.524, 0.0], [0.0, 0.0, 7.475496]], "positions": [[1.2429, 1.5191, -0.186887], [4.0049, 1.2429, 0.186887], [1.5191, 4.2811, -0.186887], [4.2811, 4.0049, 0.186887], [0.276201, 0.0, 1.868874], [2.485799, 2.762, 1.868874], [1.2429, 1.5191, 3.924635], [4.0049, 1.2429, 3.550861], [1.5191, 4.2811, 3.924635], [4.2811, 4.0049, 3.550861], [-0.276201, 0.0, 5.606622], [3.038201, 2.762, 5.606622], [0.0, 0.0, 0.0], [2.762, 2.762, 0.0], [0.0, 0.0, 3.737748], [2.762, 2.762, 3.737748], [2.762, 0.0, 1.868874], [0.0, 2.762, 1.868874], [2.762, 0.0, 5.606622], [0.0, 2.762, 5.606622]]}, "structure_after_relaxing_A": {"symbols": ["O", "O", "O", "O", "O", "O", "O", "O", "O", "O", "O", "O", "Ga", "Ga", "Ga", "Ga", "Y", "Y", "Y", "Y"], "cell": [[5.524, 0.0, 0.0], [0.0, 5.524, 0.0], [0.0, 0.0, 7.393982]], "positions": [[1.089093, 1.674422, 7.000452], [3.851093, 1.087578, 0.39353], [1.672907, 4.436422, 7.000452], [4.434907, 3.849578, 0.39353], [0.587267, 0.203943, 1.848495], [2.174733, 2.965943, 1.848495], [1.089093, 1.674422, 4.090521], [3.851093, 1.087578, 3.303461], [1.672907, 4.436422, 4.090521], [4.434907, 3.849578, 3.303461], [4.936733, -0.203943, 5.545486], [3.349267, 2.558057, 5.545486], [0.0, -0.0, -0.0], [2.762, 2.762, -0.0], [0.0, 0.0, 3.696991], [2.762, 2.762, 3.696991], [2.822141, -0.336663, 1.848495], [-0.060141, 2.425337, 1.848495], [2.701859, 0.336663, 5.545486], [0.060141, 3.098663, 5.545486]]}}], "superlattice": {"thicknesses_A": {"SrSn₀.₅Ti₀.₅O₃": 22.3, "YGaO₃": 24.0}, "atoms_held": [1, 3, 6, 8, 11, 14, 17, 20, 23, 26, 29, 31, 34, 36, 39, 42, 45, 48, 51, 53, 56, 59, 63, 66, 70, 73, 76, 79, 82, 85, 89, 92, 95, 98, 102, 105, 108, 111, 115, 118], "structure_before_relaxing_A": {"symbols": ["O", "O", "O", "O", "O", "O", "O", "O", "O", "O", "O", "O", "O", "O", "O", "O", "O", "O", "O", "O", "O", "O", "O", "O", "O", "O", "O", "O", "O", "O", "O", "O", "O", "Sn", "Sn", "Sn", "Ti", "Ti", "Ti", "Ti", "Ti", "Sn", "Sn", "Sn", "Sr", "Sr", "Sr", "Sr", "Sr", "Sr", "Sr", "Sr", "Sr", "Sr", "Sr", "O", "O", "O", "O", "O", "O", "O", "O", "O", "O", "O", "O", "O", "O", "O", "O", "O", "O", "O", "O", "O", "O", "O", "O", "O", "O", "O", "O", "O", "O", "O", "O", "O", "O", "O", "O", "O", "O", "O", "Ga", "Ga", "Ga", "Ga", "Ga", "Ga", "Ga", "Ga", "Ga", "Ga", "Ga", "Ga", "Ga", "Y", "Y", "Y", "Y", "Y", "Y", "Y", "Y", "Y", "Y", "Y", "Y", "Y"], "cell": [[5.524, 0.0, 0.0], [0.0, 5.524, 0.0], [-0.000289, 0.000107, 46.320242]], "positions": [[1.173663, 1.653717, 46.320032], [1.173847, 1.653649, 8.105172], [1.173742, 1.653688, 16.210554], [3.870161, 1.174001, 8.105397], [3.870056, 1.17404, 16.210779], [1.653445, 4.350145, 46.320228], [1.653629, 4.350077, 8.105368], [1.653524, 4.350116, 16.21075], [4.349942, 3.870429, 8.105592], [4.349837, 3.870468, 16.210974], [0.000401, 0.000408, 2.068206], [0.000296, 0.000447, 10.173588], [0.000191, 0.000486, 18.27897], [2.761546, 2.761611, 1.984485], [2.761441, 2.76165, 10.089867], [2.761336, 2.761689, 18.195249], [1.587995, 1.10841, 4.052901], [1.58789, 1.108449, 12.158283], [1.587785, 1.108488, 20.263665], [4.415682, 1.588057, 4.052676], [4.415577, 1.588096, 12.158058], [4.415472, 1.588135, 20.26344], [1.108213, 3.935982, 4.052706], [1.108108, 3.936021, 12.158088], [1.108003, 3.93606, 20.26347], [3.9359, 4.415629, 4.052481], [3.935795, 4.415668, 12.157863], [3.93569, 4.415707, 20.263245], [5.523494, 5.523631, 6.037176], [5.523389, 5.52367, 14.142558], [2.762349, 2.762428, 6.120897], [2.762244, 2.762467, 14.226279], [2.762139, 2.762506, 22.331661], [0.0, -0.0, -0.0], [5.523895, 3.9e-05, 8.105382], [5.52379, 7.8e-05, 16.210764], [2.761895, 2.762039, 8.105382], [2.76179, 2.762078, 16.210764], [5.523947, 2e-05, 4.052691], [5.523842, 5.9e-05, 12.158073], [5.523737, 9.8e-05, 20.263455], [2.761947, 2.76202, 4.052691], [2.761842, 2.762059, 12.158073], [2.761737, 2.762098, 20.263455], [2.761871, 6.5e-05, 2.026402], [2.761766, 0.000104, 10.131784], [2.761661, 0.000143, 18.237166], [7.7e-05, 2.761955, 2.026289], [-2.8e-05, 2.761994, 10.131671], [5.523867, 2.762033, 18.237053], [2.762024, 5.523974, 6.07898], [2.761919, 5.524013, 14.184362], [5.523818, 2.762084, 6.079093], [5.523713, 2.762123, 14.184475], [5.523608, 2.762162, 22.289857], [1.088804, 1.674529, 23.744766], [1.088804, 1.674529, 31.138748], [1.088804, 1.674529, 38.53273], [3.850804, 1.087685, 24.531826], [3.850804, 1.087685, 31.925808], [3.850804, 1.087685, 39.31979], [3.851093, 1.087578, 0.39353], [1.672618, 4.436529, 23.744766], [1.672618, 4.436529, 31.138748], [1.672618, 4.436529, 38.53273], [4.434618, 3.849685, 24.531826], [4.434618, 3.849685, 31.925808], [4.434618, 3.849685, 39.31979], [4.434907, 3.849578, 0.39353], [0.586978, 0.20405, 25.986791], [0.586978, 0.20405, 33.380773], [0.586978, 0.20405, 40.774755], [2.174444, 2.96605, 25.986791], [2.174444, 2.96605, 33.380773], [2.174444, 2.96605, 40.774755], [1.088804, 1.674529, 28.228817], [1.088804, 1.674529, 35.622799], [1.088804, 1.674529, 43.016781], [3.850804, 1.087685, 27.441757], [3.850804, 1.087685, 34.835739], [3.850804, 1.087685, 42.229721], [1.672618, 4.436529, 28.228817], [1.672618, 4.436529, 35.622799], [1.672618, 4.436529, 43.016781], [4.434618, 3.849685, 27.441757], [4.434618, 3.849685, 34.835739], [4.434618, 3.849685, 42.229721], [4.936444, 5.320164, 22.2898], [4.936444, 5.320164, 29.683782], [4.936444, 5.320164, 37.077764], [4.936444, 5.320164, 44.471746], [3.348978, 2.558164, 29.683782], [3.348978, 2.558164, 37.077764], [3.348978, 2.558164, 44.471746], [5.523711, 0.000107, 24.138296], [5.523711, 0.000107, 31.532278], [5.523711, 0.000107, 38.92626], [2.761711, 2.762107, 24.138296], [2.761711, 2.762107, 31.532278], [2.761711, 2.762107, 38.92626], [2.762, 2.762, 0.0], [5.523711, 0.000107, 27.835287], [5.523711, 0.000107, 35.229269], [5.523711, 0.000107, 42.623251], [2.761711, 2.762107, 27.835287], [2.761711, 2.762107, 35.229269], [2.761711, 2.762107, 42.623251], [2.821852, 5.187444, 25.986791], [2.821852, 5.187444, 33.380773], [2.821852, 5.187444, 40.774755], [5.46357, 2.425444, 25.986791], [5.46357, 2.425444, 33.380773], [5.46357, 2.425444, 40.774755], [2.70157, 0.33677, 22.2898], [2.70157, 0.33677, 29.683782], [2.70157, 0.33677, 37.077764], [2.70157, 0.33677, 44.471746], [0.059852, 3.09877, 29.683782], [0.059852, 3.09877, 37.077764], [0.059852, 3.09877, 44.471746]]}, "structure_after_relaxing_A": {"symbols": ["O", "O", "O", "O", "O", "O", "O", "O", "O", "O", "O", "O", "O", "O", "O", "O", "O", "O", "O", "O", "O", "O", "O", "O", "O", "O", "O", "O", "O", "O", "O", "O", "O", "Sn", "Sn", "Sn", "Ti", "Ti", "Ti", "Ti", "Ti", "Sn", "Sn", "Sn", "Sr", "Sr", "Sr", "Sr", "Sr", "Sr", "Sr", "Sr", "Sr", "Sr", "Sr", "O", "O", "O", "O", "O", "O", "O", "O", "O", "O", "O", "O", "O", "O", "O", "O", "O", "O", "O", "O", "O", "O", "O", "O", "O", "O", "O", "O", "O", "O", "O", "O", "O", "O", "O", "O", "O", "O", "O", "Ga", "Ga", "Ga", "Ga", "Ga", "Ga", "Ga", "Ga", "Ga", "Ga", "Ga", "Ga", "Ga", "Y", "Y", "Y", "Y", "Y", "Y", "Y", "Y", "Y", "Y", "Y", "Y", "Y"], "cell": [[5.524, 0.0, 0.0], [0.0, 5.524, 0.0], [-0.000289, 0.000107, 46.320242]], "positions": [[1.142204, 1.667086, 45.963919], [1.173847, 1.653649, 8.105172], [1.168665, 1.657679, 16.177869], [3.870161, 1.174001, 8.105397], [3.873494, 1.19306, 16.238116], [1.64811, 4.398564, 45.973698], [1.653629, 4.350077, 8.105368], [1.645608, 4.352524, 16.179532], [4.349942, 3.870429, 8.105592], [4.328003, 3.887689, 16.229766], [0.200886, 0.041785, 2.097743], [0.000296, 0.000447, 10.173588], [0.08592, -0.017198, 18.279782], [2.528482, 2.816574, 2.006087], [2.761441, 2.76165, 10.089867], [2.652622, 2.754108, 18.199877], [1.564712, 1.123474, 4.168351], [1.58789, 1.108449, 12.158283], [1.618605, 1.062703, 20.497087], [4.368353, 1.539812, 4.010457], [4.415577, 1.588096, 12.158058], [4.434358, 1.612773, 20.08068], [1.119698, 3.953831, 4.165106], [1.108108, 3.936021, 12.158088], [1.069339, 3.932242, 20.319016], [3.976873, 4.369687, 4.004953], [3.935795, 4.415668, 12.157863], [3.828076, 4.493676, 20.238196], [5.461047, 5.533079, 6.051358], [5.523389, 5.52367, 14.142558], [2.806397, 2.770835, 6.130445], [2.762244, 2.762467, 14.226279], [3.076933, 2.54884, 22.248121], [-0.044001, 0.041821, 0.068472], [5.523895, 3.9e-05, 8.105382], [5.519049, 0.007261, 16.21479], [2.761895, 2.762039, 8.105382], [2.742839, 2.770566, 16.199622], [5.542212, -0.008591, 4.090623], [5.523842, 5.9e-05, 12.158073], [5.476142, 0.015304, 20.291311], [2.748998, 2.755271, 4.054656], [2.761842, 2.762059, 12.158073], [2.753299, 2.781932, 20.253254], [2.741345, -0.044555, 2.097384], [2.761766, 0.000104, 10.131784], [2.733201, 0.032695, 18.246366], [0.011353, 2.730762, 2.103914], [-2.8e-05, 2.761994, 10.131671], [5.526008, 2.796439, 18.192893], [2.777142, 5.503368, 6.089327], [2.761919, 5.524013, 14.184362], [5.507331, 2.740744, 6.090301], [5.523713, 2.762123, 14.184475], [5.529646, 2.821929, 22.272111], [1.205862, 1.555956, 23.888625], [1.088804, 1.674529, 31.138748], [1.089222, 1.677213, 38.526749], [3.92213, 1.085396, 24.439952], [3.850804, 1.087685, 31.925808], [3.853325, 1.092741, 39.311441], [3.764426, 1.085866, 0.227619], [1.76536, 4.437154, 23.763629], [1.672618, 4.436529, 31.138748], [1.672414, 4.437346, 38.526124], [4.442211, 3.86707, 24.494673], [4.434618, 3.849685, 31.925808], [4.432073, 3.85523, 39.311845], [4.472121, 3.80031, 0.225822], [0.600294, 0.149398, 26.016394], [0.586978, 0.20405, 33.380773], [0.598071, 0.210464, 40.75178], [2.201631, 2.973225, 26.003676], [2.174444, 2.96605, 33.380773], [2.167861, 2.972521, 40.764336], [1.107118, 1.662764, 28.227359], [1.088804, 1.674529, 35.622799], [1.088599, 1.668121, 43.010571], [3.876545, 1.088002, 27.410815], [3.850804, 1.087685, 34.835739], [3.852954, 1.094671, 42.207642], [1.690072, 4.421465, 28.251766], [1.672618, 4.436529, 35.622799], [1.668078, 4.441831, 43.009731], [4.455805, 3.832217, 27.435771], [4.434618, 3.849685, 34.835739], [4.441972, 3.853397, 42.205645], [5.151181, 5.517154, 22.211606], [4.938068, 5.315668, 29.681713], [4.936444, 5.320164, 37.077764], [4.948348, 5.3398, 44.401974], [3.36302, 2.547468, 29.685614], [3.348978, 2.558164, 37.077764], [3.315192, 2.588538, 44.435182], [5.632299, -0.072516, 24.14134], [5.523711, 0.000107, 31.532278], [5.52674, 0.00311, 38.913735], [2.7405, 2.729927, 24.158395], [2.761711, 2.762107, 31.532278], [2.758691, 2.765536, 38.918859], [2.823665, 2.815397, 0.052927], [5.540883, -0.020223, 27.840513], [5.523711, 0.000107, 35.229269], [5.537732, -0.004581, 42.577318], [2.783777, 2.764178, 27.840931], [2.761711, 2.762107, 35.229269], [2.751929, 2.774375, 42.606567], [2.860639, 5.188836, 25.961994], [2.821852, 5.187444, 33.380773], [2.830814, 5.191653, 40.762075], [5.490546, 2.390083, 25.973923], [5.46357, 2.425444, 33.380773], [5.456456, 2.427543, 40.757289], [2.868721, 0.233823, 22.361669], [2.704401, 0.332394, 29.68517], [2.70157, 0.33677, 37.077764], [2.701974, 0.369945, 44.459768], [0.072866, 3.092043, 29.67514], [0.059852, 3.09877, 37.077764], [0.037562, 3.085825, 44.448179]]}}, "run_times": ["r²SCAN relaxation of a strained layer in the DFT code, 4 runs (20 atoms): 27 to 63 s each on 16 vCPUs (AMD EPYC, Intel Xeon).", "r²SCAN bands and permittivity of a strained layer in the DFT code, 2 runs (20 atoms): 62 to 90 s each on 16 vCPUs (AMD EPYC).", "r²SCAN, HSE06, dielectric-dependent hybrid and spin–orbit levels of a strained layer in the DFT code, 2 runs (20 atoms): 82 to 252 s each on 16 vCPUs (AMD EPYC).", "r²SCAN relaxation of the superlattice (120 atoms): 330 s on 16 vCPUs (Intel Xeon)."]}